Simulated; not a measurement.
{"formula": "Sc2MoPt9", "space_group": "P4/mmm", "property": "electric field gradients and quadrupole couplings", "method": {"name": "r²SCAN", "program": "dft", "known_error": "These runs use the DFT code's usual PAW data, as the ground state did."}, "notes": ["The gradients are for atoms at rest. Vzz is the tensor's principal value of largest size. A coupling is the size of eQVzz/h, for the isotope's tabulated quadrupole moment Q (Stone, IAEA, INDC(NDS)-0833, 2021). A site's number counts its element's sites in the structure's order.", "Spin–orbit coupling is left out, which can move the gradients at and beside Pt. In our tests it moved some heavy elements' by next to nothing, and Bi's in Bi₂Se₃ by over half.", "The gradients are those of the magnetic state, whose order, uneven filling of the orbitals or slight distortion can give a site a gradient or an asymmetry that the structure's symmetry forbids. Where it makes a site's atoms differ, the largest is given. An NQR line leaves out the hyperfine field of that order, which would split it.", "The remaining notes are on the crystal's structure and ground state.", "r²SCAN can give a metal moments that are too large, or that the real one lacks, and can choose the wrong order."], "caution": "Some of these results are doubtful; see the notes after them.", "values": {"sites": {"Sc": {"Vzz_1e21_V_per_m2": 0.21, "asymmetry": 0.0, "isotope": "45Sc", "quadrupole_coupling_size_MHz": 1.13, "highest_NQR_line_MHz": 0.242}, "Mo": {"Vzz_1e21_V_per_m2": null}, "Pt1": {"Vzz_1e21_V_per_m2": -3.2, "asymmetry": 0.0, "Vzz_axis": "along c"}, "Pt2": {"Vzz_1e21_V_per_m2": -9.74, "asymmetry": 0.4, "Vzz_axis": "at right angles to c"}, "Pt3": {"Vzz_1e21_V_per_m2": -9.36, "asymmetry": 0.0, "Vzz_axis": "along c"}, "Pt4": {"Vzz_1e21_V_per_m2": -6.5, "asymmetry": 0.08, "Vzz_axis": "at right angles to c"}}}, "structure": {"cell": {"a": 3.96, "c": 11.954}, "sites": [["Sc", "2g", 0, 0, 0.3368], ["Mo", "1a", 0, 0, 0], ["Pt", "1c", 0.5, 0.5, 0], ["Pt", "2e", 0, 0.5, 0.5], ["Pt", "2h", 0.5, 0.5, 0.3306], ["Pt", "4i", 0, 0.5, 0.1603]], "relaxed_in": "r²SCAN", "starting_structure": "a calculated one from the Alexandria database"}, "ground_state": {"method": "r²SCAN", "program": "dft", "energy_above_hull_meV_per_atom": 27, "magnetic_order": "antiferromagnetic", "kind_of_order_is_decided_in_this_method": false}, "notes_on_the_results": {"notes": ["In 10²¹ V/m², Vzz comes out as −0.21 (asymmetry 0.00) at Mo. That isn't given as a value, since it changes much with the k-points.", "By Löwdin's projections in the DFT code, Pt2's d orbitals hold 9.01 electrons, and dxy + dx²−y² − (dxz + dyz)/2 − dz² is +0.05, with z along the axis of Vzz; Pt3's d orbitals hold 9.02 electrons, and dxy + dx²−y² − (dxz + dyz)/2 − dz² is +0.06, with z along the axis of Vzz; Pt4's d orbitals hold 8.95 electrons, and dxy + dx²−y² − (dxz + dyz)/2 − dz² is −0.01, with z along the axis of Vzz. These counts move charge from anions to cations, so they compare only between sites with like neighbours, and to about 0.03 electron. A positive imbalance makes Vzz more positive, but uneven p orbitals, which aren't counted, often outweigh it.", "The gradient at Pt1, Pt2, Pt3 and Pt4 is what is left of large parts that cancel.", "At Sc, a coarser mesh of k-points may change the gradient by up to a quarter, or by 0.04 × 10²¹ V/m² where it is small.", "We haven't compared a gradient at Pt1, Pt2, Pt3 and Pt4 with measurement, so the known error doesn't cover it.", "The remaining notes are on the crystal's structure and ground state.", "The magnetic order is undecided, since the lowest states are too close to rank with confidence."]}, "run_times": {"this_property": ["r²SCAN single point with electric field gradients (24 atoms, 512 k-points, spin-polarised): 2.9 min on 16 vCPUs (Intel Xeon).", "r²SCAN single point with electric field gradients on a coarser k-mesh as a check (24 atoms, 324 k-points, spin-polarised): 1.9 min on 16 vCPUs (Intel Xeon).", "r²SCAN single point (24 atoms, 324 k-points, spin-polarised): 66 s on 16 vCPUs (AMD EPYC).", "Together these used 94 vCPU-minutes."]}}